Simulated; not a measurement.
{"defect": "a dangling bond on Si, backed by three Si (a centre of the Pb family)", "passivant": "Br", "place": "0.9 Å into the Si from interface 1, Si(001) under Si₄O₅N₂", "stack": "Si₄O₅N₂ on Si(001)", "series": ["one dangling bond's passivants (at H119, a dangling bond on Si, backed by three Si (a centre of the Pb family)) in a stack of Si₄O₅N₂ on Si(001), by the passivant", "Br on the dangling bonds in a stack of Si₄O₅N₂ on Si(001)"], "model": "The clean cell has 236 atoms and is 11.5 × 11.5 Å in the plane. It repeats 18 Å of Si and 11 Å of amorphous Si₄O₅N₂, with no vacuum. In the plane the Si has r²SCAN's lattice constant (a = 5.444 Å). The film is one small, fully bonded network of about 2.4 g/cm³, which stands in for the glass. The channel's atoms with one, two and three bonds to O or N number 4, 4 and 1 at interface 1, and 4, 5 and 3 at interface 2. The cell is one of 48 networks that were annealed by switching bonds under a model of springs, with six H atoms on chosen sorts of site. The learned potential PET-MAD relaxed the lowest, and r²SCAN chose among eight for a low energy, a clean gap, a small field in the channel and a usual density. The cell was aged until 47 anneals and pushes with PET-MAD proposed nothing that r²SCAN put 0.01 eV lower. r²SCAN then relaxed its atoms and its period. A real interface has many local structures, and this is only one.", "method": "Plane-wave PAW DFT in our DFT code, with waves that fade out about a cutoff of 510 eV and end at 561, the one k-point (¼, ¼, ¼) and 0.01 eV of Gaussian smearing. The meta-GGA r²SCAN and the screened hybrid HSE06 each relaxed all the atoms, at a fixed lattice. The learned potential PET-MAD, which knows no charge, relaxed 10 starts of the bare defect and 40 with the passivant, and proposed their forms. Rough neutral single points, and then the relaxed states' orbitals, suggested which charges could be stable with the Fermi level between about -1.6 and 2.7 eV on HSE06's scale below. No charge past ±4 was tried, nor past ±2 in a cell that differs from the clean one only by an O atom or an added H. r²SCAN relaxed the likeliest forms, and any that were built by rule, with the charge +1, 0 or −1 when bare and 0 with the passivant. In each charge that the passivated one held, it also relaxed any new form among the lowest two that another learned potential found from those forms and 32 or more distortions. For the passivated defect that search had two rounds, whose starts and forms are counted together, repeats included. The second had more and other distortions, and handed up to twice as many forms to r²SCAN. HSE06 relaxed the lowest of them, and further starts. Each charge's lowest state was then solved again with a free spin and a search for lower electronic states. A charge counts only if it stays at the defect, and its periodic images are removed by this study's own solution of Komsa and Pasquarello's model for layered dielectrics. The single points are only of the charges that HSE06 holds. So small a cell can't show a shallow level. A layer's band edges are calculated apart, in the same functional on a k-mesh, and lined up by the potential at its inner atoms. They are the bulk material's, and lack a thin layer's confinement, though a monolayer's are those of the lone sheet. A crystal's have r²SCAN's shift from spin–orbit coupling, which nothing else has, and a glass's lie in the tails of its bands. No energy has vibrations or temperature.", "known_errors": "Against 10 measured activation energies of H₂'s reaction with dangling bonds and of the H's loss, with zero-point terms, HSE06 was 0.35 eV off on average (16% of their size). That missed our marks, but beat predicting no change between like cases. The others' mean misses were: HISS 0.36 eV (17%), r²SCAN 0.39 eV (18%). At the Si and Ge of a channel, its barriers counted from H₂ in the gas were on average 0.33 eV too low (21%), and its energies to free an H atom 0.48 eV too high (18%). Some of the measured barriers count from H₂ dissolved in the oxide, which could move that first error by 0.1 eV (6%) either way. Those are all in Si, SiGe, SiC or SiO₂, and no other material's, passivant's or step's energy was checked. r²SCAN's anharmonic X–H stretches were on average 2.6% from 12 measured ones, some of them on free surfaces. That failed our check, as it did no better between like cases than predicting no change. Against 10 measured levels of dangling bonds at Si and SiC under SiO₂, HSE06 was 0.58 eV off on average (28% of the gap). That failed our check, as it did no better between like cases than predicting no change. On Si its +1/0 levels were on average 0.31 eV too low (28%), and its 0/−1 levels 0.13 eV too high (12%). On SiC those of a C adatom over a second-layer C, which may not be the measured centre, were 2.01 eV too high (62%). Against 46 measured levels of main-group defects in bulk crystals, placed in the middle of such stacks' channels, HSE06 gave a value for 43, and was 0.13 eV off on average (7% of the gap). That missed our marks, but beat predicting no change between like cases. Against 24 measured levels of transition metals placed likewise, HSE06 was 0.18 eV off on average (13% of the gap). That passed our check. Against 9 measured levels in insulators, which are less surely assigned, HSE06 gave a value for 7, and was 0.54 eV off on average (8% of the insulator's calculated gap), mostly too low. That missed our marks, but beat predicting no change between like cases. Against 36 measured valence offsets at insulators, HSE06 was 0.73 eV off on average (36% of their size), mostly too low. That missed our marks, but beat predicting no change between like cases. HSE06's isotropic hyperfine couplings were a median of 22% from 9 measured ones. That missed our marks, but beat predicting no change between like cases. A 4×4 k-mesh moved r²SCAN's formation energies of seven defects by up to 0.03 eV (about 1%) in a stack on Si that is 12 Å wide, and a Si vacancy's by 0.18 eV (about 5%) in one of 11 Å. The search for forms had one round unless the method says two, and it can miss a lower one, above all in a glass. After one round, a harder search put some charge over 0.1 eV lower in r²SCAN in 18 of 70 random defects, by 0.55 eV on average (19% of those formation energies) and up to 1.3. After two, a third round did so in 8 of 50 others, by 0.47 eV on average (23% of those formation energies) and up to 1.0. A state with fewer than two unpaired electrons had our DFT code's light search for lower electronic states, and its standard one lowered none of 180 such states. In 139 defects, VASP's r²SCAN levels on the same structures differed by 0.02 eV on average (0.8% of the first layer's HSE06 gap). In 73 cases drawn at random, a wider search from another seed found a passivated form over 0.1 eV lower in r²SCAN for 21, by up to 3.44 eV (74% of its binding energy). In 69 cases, VASP's r²SCAN binding energy on the same structures differed by 0.03 eV on average (0.5%).", "notes": ["The stack was built round an H atom at this site, so a larger passivant may have less room than one that was there as the insulator grew.", "In each charge the search preferred forms in which the passivant stays as a cap on that atom. One with other bonds can be lower.", "Bare: At a level outside the gap of Si, one of the two charges would in time give its carrier to those bands. It stays at the defect here, since this thin cell's gap is wider or its own atoms hold it.", "With the passivant: No other charge was run, as no form had an orbital at the defect that could take one in that range. This cell can't show a shallow level."], "conventions": "Edges, levels and orbitals count from each functional's own valence edge of Si, where that layer comes nearest to the bare defect. A built-in field makes that edge vary with depth, which moves any energy that changes the charge. A binding energy is what it takes to remove the passivant, and a reaction energy is negative where passivation gives energy off. An energy at an edge or at mid-gap has the Fermi level there in Si, and each defect in its lowest held charge. Atoms keep their numbers in the clean stack, added ones follow those, and z runs across the layers. Each near atom is at its periodic image nearest the defect, so a bond may cross the cell's edge. An IAO charge is an atom's charge in our DFT code's intrinsic atomic orbitals.", "band_edges_eV": {"HSE06": {"Si": {"valence": 0.0, "conduction": 1.13}, "amorphous Si₄O₅N₂": {"valence": -2.5, "conduction": 3.51}}, "HISS": {"Si": {"valence": 0.0, "conduction": 1.41}, "amorphous Si₄O₅N₂": {"valence": -2.82, "conduction": 4.04}}, "TASK": {"Si": {"valence": 0.0, "conduction": 1.0}, "amorphous Si₄O₅N₂": {"valence": -2.38, "conduction": 4.25}}, "r²SCAN": {"Si": {"valence": 0.0, "conduction": 0.76}, "amorphous Si₄O₅N₂": {"valence": -2.1, "conduction": 2.94}}, "G₀W₀ from HSE06, in the bulk crystal, on HSE06's scale, with no like correction to the defect's levels": {"known_error": "G₀W₀'s edges aren't shown to be better than the hybrids'. It has no vertex terms or vibrations, its gap of Si is 1.41 eV, or 26% over the 1.12 measured at room temperature, and a start from r²SCAN made seven crystals' gaps 6 to 15% narrower.", "Si": {"valence": -0.55, "conduction": 0.86}}}, "binding_energy_eV": {"against a free Br atom": {"with both in charge 0": {"HSE06": 1.03, "HISS": 0.93, "r²SCAN": 1.07}, "at the valence edge": {"HSE06": 1.03, "HISS": 0.93, "r²SCAN": 1.07}, "at mid-gap": {"HSE06": 1.03, "HISS": 0.93, "r²SCAN": 1.07}, "at the conduction edge": {"HSE06": 0.98, "HISS": 0.93, "r²SCAN": 1.07}}}, "reaction_energy_at_mid-gap_eV": {"exchanging atoms with Br₂ molecules": {"HSE06": 0.11, "HISS": 0.13, "r²SCAN": 0.08}, "from HBr, giving off 1/2 H₂": {"HSE06": 0.66, "HISS": 0.69, "r²SCAN": 0.62}}, "effect on the gap of Si": {"bare, it has a deep level in the gap; with the passivant, it is neutral across the gap": ["HSE06"], "bare, it is neutral across the gap; with the passivant, it is neutral across the gap": ["HISS", "r²SCAN"]}, "lowest_held_charges_as_the_Fermi_level_rises_through_that_gap": {"bare": {"HSE06": ["0", "−1"], "HISS": ["0"], "TASK": ["0", "−1"], "r²SCAN": ["0"]}, "passivated": {"HSE06": ["0"], "HISS": ["0"], "r²SCAN": ["0"]}}, "charge_transition_levels_eV": {"bare": {"+1/0": {"HSE06": -0.16, "HISS": -0.07, "TASK": -0.35}, "0/−1": {"HSE06": 1.08, "HISS": 1.42, "TASK": 0.94, "r²SCAN": 0.83}}, "passivated": "No deep level was found."}, "agreement_of_the_functionals": {"spread_of_the_binding_energy_at_mid-gap": "0.14 eV, or 14% of HSE06's binding energy", "all_give_the_reaction_with_the_elements_one_sign": true, "all_give_one_effect_on_the_gap": false}, "bare_at_mid-gap_in_HSE06": [{"charge": "0", "net_spin_moment_mu_B": 1, "atoms": [{"atom": "Si112", "bonds_angstrom": {"Si103": 2.292, "Si104": 2.311, "Si118": 2.33}, "bond_angles_degrees": [116.6, 119.2, 124.2], "iao_charge": -0.13, "iao_charge_in_the_clean_stack": -0.01}], "largest_move_of_a_host_atom_angstrom": {"within 5 Å": 0.31, "beyond": 0.02}, "hirshfeld_spins": {"Si112": 0.58}, "hyperfine_couplings_MHz": [{"atom": "Si112", "isotope": "Si-29", "isotropic": -100.7, "principal_values": [-250.7, -26.3, -25.3]}, {"atom": "Si94", "isotope": "Si-29", "isotropic": -36.2, "principal_values": [-42.1, -33.6, -32.9]}, {"atom": "Si118", "isotope": "Si-29", "isotropic": 35.6, "principal_values": [32.3, 34.5, 40.0]}, {"atom": "Si93", "isotope": "Si-29", "isotropic": -33.9, "principal_values": [-39.4, -31.3, -30.8]}], "localised_orbitals": [{"eV": -0.19, "spin": "up", "filling": 1.0, "share_on_the_near_atoms": 0.6, "largest_shares": {"Si112": 0.35}}, {"eV": 1.33, "spin": "down", "filling": 0.0, "share_on_the_near_atoms": 0.54, "largest_shares": {"Si112": 0.3}}], "included_correction_for_periodic_images_eV": 0.0}], "passivated_in_HSE06": [{"charge": "0", "net_spin_moment_mu_B": 0, "atoms": [{"atom": "Br237", "bonds_angstrom": {"Si112": 2.26}, "iao_charge": -0.13}, {"atom": "Si112", "bonds_angstrom": {"Br237": 2.26, "Si103": 2.331, "Si104": 2.389, "Si118": 2.393}, "bond_angles_degrees": [78.4, 79.2, 98.0, 114.8, 120.5, 122.6], "iao_charge": 0.07, "iao_charge_in_the_clean_stack": -0.01}], "new_bonds_angstrom": {"Si112–Br237": 2.26}, "largest_move_of_a_host_atom_angstrom": {"within 5 Å": 0.6, "beyond": 0.11}, "included_correction_for_periodic_images_eV": 0.0, "near_atoms_angstrom": {"Br237": [0.22, 1.11, 0.07], "Si112": [-0.22, -1.11, -0.07], "Si104": [1.79, -0.92, -1.36], "Si118": [-0.16, -0.81, 2.3], "Si103": [-2.19, -0.97, -1.31], "N139": [1.55, -0.81, 2.5], "N134": [-0.97, 0.78, 2.81], "Si97": [1.7, 1.11, -2.66], "Si93": [-2.12, 1.04, -2.62], "O222": [-0.08, 3.33, 1.56], "Si163": [2.51, 0.63, 2.65], "Si180": [-0.11, 2.39, 2.91], "Si105": [1.61, 3.18, -1.4], "Si109": [-0.31, 3.85, -0.01], "N129": [-0.8, -2.29, 3.06], "N125": [3.64, 0.63, 1.29], "Si100": [-2.25, 2.99, -1.26], "N132": [1.46, 1.84, 3.43], "O224": [-0.62, -4.31, 1.12]}}], "higher_forms_with_the_passivant": {"charge 0": {"r²SCAN": [{"eV_higher": 0.8, "net_spin_moment_mu_B": 0, "new_bonds_angstrom": {"Si109–Si180": 2.6, "Si109–Br237": 2.57, "Si110–O222": 1.64, "Si112–Br237": 2.31}, "broken_bonds_angstrom": {"Si109–Si110": 3.13, "Si180–O222": 3.43}}]}}, "run_times": ["r²SCAN relaxation in our DFT code, 7 runs (235 to 236 atoms): 60 to 210 s each on 16 vCPUs (AMD EPYC).", "search of the defect's forms with the learned potential PET-MAD, 3 runs (235 to 236 atoms): 227 to 318 s each on 16 vCPUs (AMD EPYC, Intel Xeon).", "r²SCAN single point with a search for lower states in our DFT code, 7 runs (235 to 236 atoms): 84 to 299 s each on 16 vCPUs (AMD EPYC).", "r²SCAN rough single points on the proposed forms in our DFT code, 3 runs (235 to 236 atoms): 49 to 85 s each on 16 vCPUs (AMD EPYC, AMD EPYC 9755, Intel Xeon 6975P-C).", "HSE06 relaxation in our DFT code (236 atoms): 245 s on 16 vCPUs (AMD EPYC).", "HSE06 single point with a search for lower states in our DFT code, 4 runs (235 to 236 atoms): 29 to 34 s each on one H200.", "HSE06 relaxation in our DFT code, 3 runs (235 atoms): 13 to 20 s each on one H200.", "HISS single point with a search for lower states in our DFT code, 3 runs (235 to 236 atoms): 48 to 75 s each on one H200.", "HISS single point with a search for lower states in our DFT code, 2 runs (235 to 236 atoms): 46 to 53 s each on one H100.", "TASK single point with a search for lower states in our DFT code, 4 runs (235 to 236 atoms): 90 to 273 s each on 16 vCPUs (AMD EPYC).", "r²SCAN relaxation in our DFT code, 2 runs (236 atoms): 11 to 16 s each on one H100.", "relaxations with a learned potential, and not DFT, 2 runs (236 atoms): 5 to 13 s each on one shared H100.", "r²SCAN single point with a search for lower states in our DFT code (236 atoms): 19 s on one H100.", "HSE06 relaxation in our DFT code (236 atoms): 15 s on one H100.", "HSE06 single point with a search for lower states in our DFT code (236 atoms): 32 s on one H100."]}